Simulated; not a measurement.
{"formula": "CdAlSbS", "space_group": "R3m", "property": "surface energy and band edges", "of": {"face": "(1 0 -1 1)", "terminations": ["Cd, with Sb at 0.49 Å beneath it as cut", "S, with Al at 0.40 Å beneath it as cut"]}, "method": {"name": "r²SCAN+rVV10 on a slab, with HSE06 for the band edges that are marked so", "program": "dft", "known_error": "We haven't tested such a face's values against measurement."}, "notes": ["The cut breaks 6.7 Cd–S (2.62 Å) and 3.4 Al–Sb (2.62 Å) bonds per nm², for the two new faces together.", "The slab's two sides differ, so its energy and stress are their means, and any pair of numbers is in the order of the terminations.", "The slab is bare and stoichiometric. A learned potential (PET-OMat) chose its cut and starting positions, from which r²SCAN+rVV10 relaxed it, with its middle held. A reconstruction may have been missed.", "The remaining notes are on the crystal's structure and ground state.", "Without spin–orbit coupling, a narrow gap in r²SCAN+rVV10 of a compound of Sb, Te, Hg or Tl can be too wide as well as too narrow.", "With spin–orbit coupling a gap in r²SCAN+rVV10 is usually too narrow, so it needn't be nearer the real one than the gap without."], "caution": "Some of these results are doubtful; see the notes after them.", "values": {"mean_surface_energy_J_per_m2": 0.78, "ionisation_energy_eV": null, "electron_affinity_eV": null, "mean_tensile_surface_stress_averaged_over_directions_N_per_m": -0.1, "outer_atoms_move_out_from_slab_middle_A": [{"Cd": -1.21}, {"S": 0.01}]}, "structure": {"cell": {"a": 4.267, "c": 20.548}, "sites": [["Cd", "3a", 0, 0, 0], ["Al", "3a", 0, 0, 0.4883], ["Sb", "3a", 0, 0, 0.8657], ["S", "3a", 0, 0, 0.3769]], "relaxed_in": "r²SCAN+rVV10", "starting_structure": "a calculated one, made by putting other elements into a structure from the Materials Project or the Crystallography Open Database and relaxing it with the learned potential PET-OMat", "slab": {"atoms": 24, "thickness_A": 21.8, "surface_cell": {"a": 4.27, "b": 7.28, "gamma": 107.0}}}, "ground_state": {"method": "r²SCAN+rVV10", "program": "dft", "energy_above_hull_meV_per_atom": 36, "magnetic_order": "none"}, "notes_on_the_results": {"notes": ["Once relaxed, the slab seems to have an electric field inside, which tilts its levels from one face to the other. So its levels are unreliable, and aren't given as values.", "Relaxing moves Cd atoms by up to 1.4 Å, so the values are of a face that has rearranged, and may no longer end as it was cut.", "The values leave out spin–orbit coupling, which takes the crystal's gap from 0.64 to 0.44 eV, and can move both band edges."]}, "run_times": {"this_property": ["The learned potential PET-OMat, first guess at the structure, which DFT may not use (4 atoms): 10 s on 4 vCPUs (Intel Xeon).", "The learned potential PET-OMat, screening and relaxations of candidate slabs, 4 runs (at most 128 atoms): from 37 s (1 face) to 2.2 min (12 faces) on 16 vCPUs, summing to 4.6 min.", "r²SCAN+rVV10 relaxation in a fixed cell (28 atoms, 12 k-points, cell with vacuum, 5 steps): 43 s on 16 vCPUs (AMD EPYC).", "r²SCAN+rVV10 single point (28 atoms, 16 k-points, cell with vacuum): 20 s on 16 vCPUs (AMD EPYC).", "r²SCAN+rVV10 single point, 3 runs (4 atoms): from 7 s (256 k-points) to 66 s (1,872 k-points) on 4 vCPUs, summing to 82 s.", "r²SCAN+rVV10 relaxation in a fixed cell, 6 runs (cell with vacuum): from 24 s (16 atoms, 36 k-points, 7 steps) to 5.0 min (80 atoms, 18 k-points, 6 steps) on 16 vCPUs (AMD EPYC), summing to 11 min.", "r²SCAN+rVV10 single point, 18 runs: from 12 s (16 atoms, 28 k-points, cell with vacuum) to 3.6 min (80 atoms, 39 k-points, cell with vacuum) on 16 vCPUs (AMD EPYC), summing to 20 min.", "r²SCAN+rVV10 single point, 4 runs: from 15 s (4 atoms, 280 k-points) to 67 s (4 atoms, 1,872 k-points) on 4 vCPUs (AMD EPYC), summing to 1.9 min.", "r²SCAN+rVV10 single point with band energies, 3 runs (cell with vacuum): from 50 s (24 atoms, 28 k-points, bands at 32 k-points) to 5.5 min (80 atoms, 39 k-points, bands at 15 k-points) on 16 vCPUs (AMD EPYC), summing to 7.3 min.", "r²SCAN+rVV10 single point with band energies (4 atoms, 196 k-points, bands at 1 k-point): 7 s on 4 vCPUs (AMD EPYC).", "HSE06 single point with band energies (4 atoms, 196 k-points, bands at 1 k-point): 28 s on 16 vCPUs (AMD EPYC).", "HSE06 single point, 3 runs (cell with vacuum): from 49 s (16 atoms, 16 k-points) to 4.3 min (56 atoms, 5 k-points) on 16 vCPUs (AMD EPYC), summing to 6.7 min.", "Together these used 14 vCPU-hours.", "These runs were for 5 cuts of its faces together."]}}